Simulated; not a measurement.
{"formula": "MnTa2Te6", "space_group": "C2/m", "property": "band gap", "method": {"name": "HSE06, without phonons or spin–orbit coupling", "program": "dft", "known_error": "In our tests HSE06 left no gap in two magnets that are measured to have one of about 1 eV or more."}, "notes": ["The calculation keeps the crystal's symmetry, so it could miss a gap that needs orbitals or charges to order, or atoms to pair.", "The remaining notes are on the crystal's structure and ground state.", "r²SCAN+rVV10 can give a metal moments that are too large, or that the real one lacks, and can choose the wrong order."], "caution": "The crystal's structure or ground state is in some doubt; see the notes after the results.", "structure": {"cell": {"a": 14.704, "b": 3.66, "c": 9.34, "beta": 106.9}, "sites": [["Mn", "2a", 0, 0, 0], ["Ta", "4i", 0.3107, 0, 0.6299], ["Te", "4i", 0.0366, 0, 0.3018], ["Te", "4i", 0.3249, 0, 0.3416], ["Te", "4i", 0.3601, 0, 0.9529]], "relaxed_in": "r²SCAN+rVV10", "starting_structure": "a calculated one from the Alexandria database"}, "values": {"band_gap_eV": 0.0}, "ground_state": {"method": "r²SCAN+rVV10", "program": "dft", "energy_above_hull_meV_per_atom": 21, "band_gap_eV": 0.0, "band_gap_with_spin_orbit_eV": 0.0, "magnetic_order": "antiferromagnetic", "kind_of_order_is_decided_in_this_method": false}, "notes_on_the_results": {"notes": ["The remaining notes are on the crystal's structure and ground state.", "The magnetic order is undecided, since the lowest states are too close to rank with confidence.", "In its magnetic order, a distortion shifts atoms by up to 0.03 Å, which is averaged out in the structure that is given."]}, "run_times": {"this_property": ["HSE06 single point with band energies, 2 runs (36 atoms, 6 k-points, bands at 3 k-points, spin-polarised): 2.1 to 2.2 min each on 32 vCPUs (AMD EPYC).", "PBEsol+U single point, 7 runs (36 atoms, 4 k-points, spin-polarised): 22 to 48 s each on 4 vCPUs (AMD EPYC), summing to 3.6 min.", "PBEsol+U search for the lowest filling of the orbitals (36 atoms, 4 k-points, spin-polarised, light settings): 1.9 min on 4 vCPUs (AMD EPYC).", "Together these used 2.6 vCPU-hours."]}}